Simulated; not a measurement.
{"material": "amorphous Ti₂Y₂O₇ on Si", "family": "amorphous insulators on silicon, germanium and other cubic channels", "design": {"channel": "Si", "host": "Ti", "guest": "Y", "share": 0.5, "nitrogen": 0}, "what": "band alignment of amorphous Ti₂Y₂O₇ and Si(001), as the mean of 10 stacks", "method": "A stack is periodic, with two abrupt interfaces on Si(001), and has no native oxide, interlayer, hydrogen or fixed charge. The insulator has just enough extra anions to take the electrons of the faces' cut bonds. The insulator was melted and quenched between the faces by the learned potential PET-MAD, with every mass set to 25 u, under restraints that keep the channel whole, its back bonds free of anions, the anions apart and the film unpolarised. Then r²SCAN relaxed it for up to about eight steps at one k-point, with the channel's inner planes held, and lined up the two sides by the potentials at their atoms. The insulator's edges are medians over 6 cells of the glass alone, which PET-MAD quenched and r²SCAN relaxed. They are from PBE0 with 1/ε∞ of exact exchange, in one snapshot of PET-MAD's zero-point and 300 K vibrations. The channel's edges are HSE06's at r²SCAN's lattice, with the valence edge raised as spin–orbit coupling raises r²SCAN's. The code is our DFT code, but for the channel's lattice and spin–orbit shift and the glass's ε∞, which are VASP's. The optical permittivity is from r²SCAN in VASP.", "check_against_measurements": {"summary": "This method failed its check, against internal photoemission from one group on 12 channels and photoemission from seven groups on silicon. Between channels, a change in the insulator's conduction edge over the channel's valence edge was 0.68 eV off (root mean square), where 0.5 was allowed and predicting no change gives 0.70. A change of insulator was 0.69 eV off for electrons, against 0.64, and 0.87 for holes, against 0.92. Without silica, both were about twice as far off as predicting no change. Against internal photoemission, the conduction edges of insulators other than silica lay 0.5 eV too low on silicon, on average, and 0.5 eV too high on germanium. Barriers for holes were 0.7 eV too high on average, and Al₂O₃'s and HfO₂'s on silicon 0.9 to 2.3 eV too high. Nine of the alloy channels weren't compared, SiGe among them. The channel's gap, which the barrier for electrons subtracts, is unchecked, as are the density, the permittivity and the bonds.", "properties": {}}, "caveats": ["The potential feels no long-range field, and it sets where the ions near the interface end up, and so the interface's dipole. Melting eight pairs again in r²SCAN moved their mean barriers by up to 0.7 eV, and the standard errors leave that out.", "A stack has a gap if r²SCAN gives it over 0.3 eV at its one k-point. The others are averaged in, and the mean is unsound if they are the majority.", "By our own rule, a cell is partly crystallised if its cations' strongest Bragg peak is over half a perfect crystal's. Glassy ones have 0.15 to 0.4 of it, and some lie between.", "The hybrid's gaps of these glasses can miss those of real films by about 2 eV either way. Silica's is 9.9 eV against a measured 8.9 (Afanas'ev and Stesmans, 2000)."], "against_photoemission": "This very pair wasn't compared. In the check's TiO₂ on Si, the barrier for holes is 1.13 eV above one group's measured value. In the check's Y₂O₃ on Si, the insulator's conduction edge over the channel's valence edge is 0.13 eV below the median of 2 series of measurements (whose values span 0.4 eV), and the barrier for holes is 0.14 eV below the median of 2 series of measurements (whose values span 0.8 eV). This design may miss by another amount.", "percent_of_stacks_with_a_gap": 100.0, "channel_gap_ev": 1.117, "values": {"electron_barrier_ev": 0.731, "hole_barrier_ev": 3.373, "insulator_gap_ev": 5.221, "density_g_cm3": 4.333, "optical_permittivity": 4.188}, "standard_errors_of_sampling": {"electron_barrier_ev": 0.068, "hole_barrier_ev": 0.064, "insulator_gap_ev": 0.047, "density_g_cm3": 0.025, "optical_permittivity": 0.048}, "standard_deviation_between_stacks_ev": 0.166, "with_the_glass_edges_from": {"r2scan": {"electron_barrier_ev": -0.033, "hole_barrier_ev": 2.546}, "hse06": {"electron_barrier_ev": 0.493, "hole_barrier_ev": 3.223}, "dielectric_dependent_pbe0_at_rest": {"electron_barrier_ev": 0.825, "hole_barrier_ev": 3.537}}, "partly_crystallised_but_counted_with_the_rest": {"stacks": "0 of 10", "cells_of_the_glass": "0 of 6"}, "definitions": "The barrier for holes is the channel's valence edge less the insulator's, and that for electrons is the insulator's conduction edge less the channel's. By our own rule, the glass's valence edge passes over one filled level for every 20 anions, which in oxides usually puts it 0.2 to 0.7 eV under the highest, and with nitrogen can put it further. Its conduction edge passes over up to as many empty levels that are spread over fewer than ten atoms.", "run_times": ["r²SCAN and HSE06 on the channel's crystal in our DFT code (8 atoms): 26 s on 16 vCPUs (Intel Xeon).", "melt, quench and vibrations of the glass with PET-MAD, 6 runs (99 atoms): 2,020 to 2,360 s each on 4 vCPUs (AMD EPYC).", "r²SCAN relaxation of the glass in our DFT code, 6 runs (99 atoms): 101 to 805 s each on 16 vCPUs (AMD EPYC, Intel Xeon).", "levels of the glass in our DFT code, once with HSE06 and twice with dielectric-dependent PBE0, 6 runs (99 atoms): 215 to 1,195 s each on 16 vCPUs (AMD EPYC, Intel Xeon).", "melt and quench of the insulator on the channel with PET-MAD, 10 runs (214 atoms): 1,303 to 2,255 s each on 16 vCPUs (AMD EPYC).", "r²SCAN relaxation of the stack in our DFT code, 10 runs (214 atoms): 120 to 254 s each on 16 vCPUs (AMD EPYC, Intel Xeon)."]}